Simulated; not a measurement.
{"formula": "C36H28CuN2O2", "space_group": "P-1", "property": "relaxed structure and formation energy", "method": {"name": "r²SCAN+rVV10", "program": "dft", "known_error": "On molecular and organic crystals with hydrogen in our tests, none with a Hubbard U, it put 14 formation energies 0.1 eV per atom below their measured enthalpies, and made volumes 5% too small, on average. Its competing phases and elements may have used any of our builds. Put on one zero, their energies agreed within 0.13 meV per atom in nine of ten, but about one magnetic run in fifty ended in another state."}, "notes": ["The hull is built from a list of measured and predicted phases of these elements, in the same method. Most of those were relaxed by a learned potential and then loosely by DFT, which in a few left the potential's cell as it was.", "In our tests the cohesive energies of 22 transition metals missed by 0.4 eV per atom on average, and a compound carries its elements' errors in proportion.", "The formation energy leaves out zero-point energy, which matters with so much hydrogen.", "The cohesive energy is relative to free atoms, and not to free molecules.", "An organic compound can lie far above the hull and still keep, since its bonds change only over high barriers.", "The groups are judged by their atoms' distances, and leave out bonds to metals.", "A label such as H1 counts that element's sites, in the structure's order.", "The formation energy is relative to N₂ molecules, H₂ molecules, fcc Cu, graphite and O₂ molecules.", "Our list of phases has no other structure of this formula, so none was compared.", "r²SCAN binds monovalent Cu in oxides too weakly against divalent Cu and the metal, by about 0.1 eV for each Cu atom in our test against measurement. So it makes Cu₂O unstable against CuO and Cu, though the real one is stable.", "Without a U, the gap in r²SCAN+rVV10 of a compound with moments on an open d shell can be several times too narrow.", "r²SCAN+rVV10 can choose the wrong magnetic order, or give one to a crystal that really has none."], "caution": "Some of these results are doubtful; see the notes after them.", "values": {"formation_energy_eV_per_atom": -0.042, "energy_above_hull_meV_per_atom": 179, "cohesive_energy_eV_per_atom": 5.29, "band_gap_eV": 1.55, "gap_is_direct": false, "least_direct_gap_eV": 1.68, "density_g_per_cm3": 1.48, "volume_Å3_per_atom": 9.49, "magnetic_order": "ferromagnetic", "kind_of_order_is_decided_in_this_method": false, "net_moment_μB_per_formula_unit": 1.0, "covalent_groups_of_non_metals_per_formula_unit": {"C18H14NO": 2}, "dimensions_of_bonding": 0, "is_polar": false, "nearest_neighbours_Å": {"H–C": 1.08, "C–O": 1.29, "N–C": 1.31, "C–C": 1.36, "Cu–O": 1.9}, "neighbours": {"N": "2 C at 1.31 and 1.42 Å (116° apart) and 1 Cu at 1.96 Å", "H1, H2, H3, H4, H5, H6, H7, H8, H9, H10, H11, H12, H13 and H14": "1 C at 1.08 to 1.09 Å", "Cu": "2 O at 1.90 Å and 2 N at 1.96 Å [CuO₂N₂ square]", "C1, C3, C5 and C15": "3 C at 1.39 to 1.50 Å", "C2, C6, C7, C9, C10, C11, C13, C14, C16 and C17": "1 H at 1.08 to 1.09 Å and 2 C at 1.36 to 1.43 Å (C–C–C 119 to 122°)", "C4": "1 O at 1.29 Å and 2 C at 1.42 and 1.43 Å", "C8": "1 H at 1.09 Å, 1 N at 1.31 Å and 1 C at 1.42 Å (N–C–C 128°)", "C12": "2 C at 1.39 Å and 1 N at 1.42 Å", "C18": "3 H at 1.09 Å and 1 C at 1.50 Å", "O": "1 C at 1.29 Å and 1 Cu at 1.90 Å (C–O–Cu 129°)"}, "lowest_mixture_of_other_formulas": [{"formula": "C", "share_of_atoms": 0.457}, {"formula": "CH4", "space_group": "I-43m", "share_of_atoms": 0.326, "formation_energy_eV_per_atom": -0.258, "structure_is_from": "the Materials Project"}, {"formula": "NH3·H2O", "space_group": "Pbca", "share_of_atoms": 0.203, "formation_energy_eV_per_atom": -0.675}, {"formula": "Cu", "share_of_atoms": 0.015}], "energy_above_that_mixture_meV_per_atom": 179}, "structure": {"cell": {"a": 7.208, "b": 9.428, "c": 10.49, "alpha": 103.26, "beta": 96.51, "gamma": 106}, "sites": [["N", "2i", 0.1407, 0.9391, 0.8578], ["H", "2i", 0.0443, 0.6185, 0.5711], ["H", "2i", -0.0216, 0.6571, 0.8744], ["H", "2i", 0.1379, 0.4553, 0.863], ["H", "2i", 0.2491, 0.6656, 0.4096], ["H", "2i", 0.2601, 0.9693, 0.6957], ["H", "2i", 0.2477, 0.3639, 0.3312], ["H", "2i", 0.3248, 0.7699, 0.2181], ["H", "2i", 0.3172, 0.2234, 0.1495], ["H", "2i", 0.3325, 0.4811, 0.1033], ["H", "2i", 0.3784, 0.1008, 0.5902], ["H", "2i", 0.4526, 0.2177, 0.4112], ["H", "2i", 0.4357, 0.3804, 0.8741], ["H", "2i", 0.4756, 0.0242, 0.1405], ["H", "2i", 0.4766, 0.5706, 0.2648], ["Cu", "1a", 0, 0, 0], ["C", "2i", 0.0031, 0.2556, 0.5697], ["C", "2i", 0.0503, 0.3221, 0.4656], ["C", "2i", 0.0717, 0.1087, 0.7269], ["C", "2i", 0.0865, 0.8657, 0.2121], ["C", "2i", 0.121, 0.1731, 0.6181], ["C", "2i", 0.1324, 0.6819, 0.8672], ["C", "2i", 0.1606, 0.7284, 0.371], ["C", "2i", 0.1654, 1.0053, 0.7616], ["C", "2i", 0.2037, 0.7855, 0.2663], ["C", "2i", 0.2116, 0.3112, 0.4104], ["C", "2i", 0.223, 0.5692, 0.8616], ["C", "2i", 0.2378, 0.8277, 0.8613], ["C", "2i", 0.2829, 0.1613, 0.5571], ["C", "2i", 0.3273, 0.2289, 0.4562], ["C", "2i", 0.4214, 0.5994, 0.8528], ["C", "2i", 0.4372, 0.861, 0.8568], ["C", "2i", 0.4731, 0.2522, 0.1465], ["C", "2i", 0.4827, 0.5241, 0.1602], ["O", "2i", 0.1351, 0.9126, 0.1108]], "relaxed_in": "r²SCAN+rVV10", "before_relaxation": {"source": "a measured one from the Crystallography Open Database", "space_group": "P-1", "cell": {"a": 7.095, "b": 10.234, "c": 10.578, "alpha": 104.56, "beta": 98.73, "gamma": 102.57}, "sites": [["N", "2i", 0.1428, 0.9377, 0.8584], ["H", "2i", 0.0067, 0.6286, 0.535], ["H", "2i", 0.0071, 0.6833, 0.8668], ["H", "2i", 0.1583, 0.5048, 0.8522], ["H", "2i", 0.2205, 0.6707, 0.3779], ["H", "2i", 0.2439, 0.9674, 0.7078], ["H", "2i", 0.2545, 0.3379, 0.373], ["H", "2i", 0.2966, 0.762, 0.2136], ["H", "2i", 0.3364, 0.238, 0.1525], ["H", "2i", 0.3388, 0.4714, 0.1253], ["H", "2i", 0.3546, 0.0824, 0.5909], ["H", "2i", 0.4316, 0.1889, 0.4322], ["H", "2i", 0.4589, 0.4256, 0.8692], ["H", "2i", 0.4862, 0.0584, 0.1419], ["H", "2i", 0.4868, 0.5507, 0.2631], ["Cu", "1a", 0, 0, 0], ["C", "2i", 0.013, 0.2497, 0.5896], ["C", "2i", 0.0661, 0.3138, 0.4916], ["C", "2i", 0.0717, 0.0999, 0.7338], ["C", "2i", 0.0826, 0.8683, 0.2052], ["C", "2i", 0.1233, 0.1616, 0.63], ["C", "2i", 0.1389, 0.6992, 0.8603], ["C", "2i", 0.1458, 0.7263, 0.3493], ["C", "2i", 0.1616, 0.9967, 0.7632], ["C", "2i", 0.192, 0.781, 0.2516], ["C", "2i", 0.2202, 0.2931, 0.4358], ["C", "2i", 0.2306, 0.5924, 0.8527], ["C", "2i", 0.2418, 0.8296, 0.8582], ["C", "2i", 0.2808, 0.1408, 0.5673], ["C", "2i", 0.3275, 0.2047, 0.4723], ["C", "2i", 0.4274, 0.6128, 0.8459], ["C", "2i", 0.4406, 0.8533, 0.8556], ["C", "2i", 0.47, 0.255, 0.1506], ["C", "2i", 0.476, 0.5069, 0.1698], ["O", "2i", 0.1365, 0.9156, 0.1093]]}}, "measured": ["Measured at an unlisted temperature: a = 7.095 Å, b = 10.234 Å, c = 10.578 Å, α = 104.56°, β = 98.73° and γ = 102.57° (source paper unknown; COD 2227756). The relaxed volume is 7.5% smaller. In the measured cell, the relaxed fractional coordinates put the farthest atom 0.57 Å from its measured place."], "notes_on_the_results": {"notes": ["DFT reaches this structure both by itself and after a learned potential has taken the relaxation's first steps. No distortion of lower symmetry was looked for, except any that an order of spins or orbitals brings, so the crystal may be unstable against one.", "Its volume ends 7% smaller and its cell's b ends 8% shorter than in the measured structure from which it began. The calculation leaves out thermal and zero-point expansion.", "The strongest bonds, judged by their lengths, form separate CuC₃₆O₂N₂H₂₈ groups, and the shortest contact between those is H–H at 2.25 Å. Between atoms other than H it is C–O at 3.16 Å.", "The magnetic order is undecided, since the lowest states are too close to rank with confidence. The spins lie 7.2 Å or more apart and hardly couple, so they would be paramagnetic at all but the lowest temperatures.", "The band gap runs from the top of the valence bands at the zone-boundary point k = (0.5, −0.5, 0) in the majority spin to the bottom of the conduction bands at the zone-boundary point k = (0, 0.5, −0.5) in the other. The least direct gap within one spin lies at a point near k = (0.22, −0.55, 0.05). Here k is in the reciprocal axes of the conventional cell."]}, "run_times": {"relaxation_and_ground_state": ["The learned potential PET-MAD, first guess at the structure, which DFT may not use (69 atoms): 66 s on 4 vCPUs (AMD EPYC).", "r²SCAN+rVV10 single point, 23 runs: from 7 s (69 atoms, 12 k-points, light settings) to 58 s (138 atoms, 36 k-points, spin-polarised, light settings) on 16 vCPUs, summing to 8.9 min.", "r²SCAN+rVV10 relaxation, 9 runs (spin-polarised): from 14 s (69 atoms, 12 k-points, 2 steps) to 3.1 min (138 atoms, 8 k-points, 20 steps) on 16 vCPUs, summing to 12 min.", "r²SCAN+rVV10 single point with band energies, 2 runs (69 atoms, 60 k-points, spin-polarised): 38 s (bands at 45 k-points) and 56 s (bands at 80 k-points) on 16 vCPUs (AMD EPYC).", "Together these used 6.0 vCPU-hours."]}}